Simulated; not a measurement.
{"formula": "Ca3TeSe2", "space_group": "Immm", "property": "relaxed structure and formation energy", "method": {"name": "r²SCAN+rVV10", "program": "dft"}, "notes": ["A learned potential took the relaxation's first steps, and DFT finished it. No distortion of lower symmetry was looked for, except any that an order of spins or orbitals brings, so the crystal may be unstable against one.", "The values with spin–orbit coupling rest on a further run, with no atom moved. All the others leave it out.", "The hull is built from a list of measured and predicted phases of these elements, in the same method. Most of those were relaxed by a learned potential and then loosely by DFT, which in a few left the potential's cell as it was.", "A label such as Ca1 counts that element's sites, in the structure's order.", "The formation energy is relative to fcc Ca, trigonal Te and trigonal Se.", "Our list of phases has no other structure of this formula, so none was compared.", "The gap in r²SCAN+rVV10 is typically 20 to 30% too narrow, by our tests.", "With spin–orbit coupling a gap in r²SCAN+rVV10 is usually too narrow, so it needn't be nearer the real one than the gap without."], "structure": {"cell": {"a": 4.271, "b": 6.082, "c": 12.859}, "sites": [["Ca", "2a", 0, 0, 0], ["Ca", "4i", 0, 0, 0.3222], ["Te", "2d", 0.5, 0, 0.5], ["Se", "4j", 0.5, 0, 0.1651]], "relaxed_in": "r²SCAN+rVV10", "before_relaxation": {"source": "a calculated one from the Alexandria database", "space_group": "Immm", "cell": {"a": 4.306, "b": 6.137, "c": 12.974}, "sites": [["Ca", "2a", 0, 0, 0], ["Ca", "4i", 0, 0, 0.3221], ["Te", "2d", 0.5, 0, 0.5], ["Se", "4j", 0.5, 0, 0.1652]]}}, "values": {"formation_energy_eV_per_atom": -2.175, "energy_above_hull_meV_per_atom": 25, "cohesive_energy_eV_per_atom": 4.6, "band_gap_eV": 2.04, "gap_is_direct": false, "least_direct_gap_eV": 2.54, "density_g_per_cm3": 4.03, "volume_Å3_per_atom": 27.84, "magnetic_order": "none", "formation_energy_with_spin_orbit_eV_per_atom": -2.171, "band_gap_with_spin_orbit_eV": 1.89, "least_direct_gap_with_spin_orbit_eV": 2.43, "dimensions_of_bonding": 3, "is_polar": false, "nearest_neighbours_Å": {"Ca–Se": 2.94, "Ca–Te": 3.04}, "neighbours": {"Ca1": "4 Se at 3.01 Å and 2 Te at 3.04 Å [CaSe₄Te₂ octahedron]", "Ca2": "4 Se (2 at 2.94 and 2 at 3.05 Å) and 2 Te at 3.13 Å [CaSe₄Te₂ octahedron, angles 86 to 93°]", "Te": "6 Ca (2 at 3.04 and 4 at 3.13 Å)", "Se": "6 Ca (2 at 2.94, 2 at 3.01 and 2 at 3.05 Å)"}, "lowest_mixture_of_other_formulas": [{"formula": "CaSe", "space_group": "Fm-3m", "share_of_atoms": 0.667, "formation_energy_eV_per_atom": -2.337, "structure_is_from": "the Materials Project"}, {"formula": "CaTe", "space_group": "Fm-3m", "share_of_atoms": 0.333, "formation_energy_eV_per_atom": -1.927, "structure_is_from": "the Materials Project"}], "energy_above_that_mixture_meV_per_atom": 25}, "notes_on_the_results": {"notes": ["Through its 2 Te and 4 Se, each Ca shares edges with 12 Ca, and corners with 6 Ca (Ca–Se/Te–Ca 174 to 180°).", "No moments survive from a start with parallel spins.", "The band gap is indirect, from Γ to the zone-boundary point k = (0.5, 0, 0.5). The least direct gap lies at the zone-boundary point k = (0, 0, 1). Here k is in the reciprocal axes of the conventional cell."], "on_the_method": {"known_error": "On compounds with a large volume per atom in our tests, it missed measured formation enthalpies by 0.06 eV per atom and volumes by 1.7% on average. Its competing phases and elements may have used any of our builds. Put on one zero, their energies agreed within 0.13 meV per atom in nine of ten, but about one magnetic run in fifty ended in another state."}}, "run_times": {"relaxation_and_ground_state": ["The learned potential PET-MAD, first guess at the structure, which DFT may not use (6 atoms): 12 s on 4 vCPUs (AMD EPYC).", "r²SCAN+rVV10 single point, 3 runs (6 atoms): from 5 s (48 k-points) to 10 s (240 k-points) on 4 vCPUs (AMD EPYC), summing to 24 s.", "r²SCAN+rVV10 relaxation (6 atoms, 72 k-points, 5 steps): 10 s on 4 vCPUs (AMD EPYC).", "r²SCAN+rVV10 single point with band energies, 2 runs (6 atoms, 72 k-points): 8 s (bands at 24 k-points) and 16 s (bands at 78 k-points) on 4 vCPUs (AMD EPYC).", "r²SCAN+rVV10+SOC single point with band energies (6 atoms, 48 k-points, bands at 10 k-points): 13 s on 4 vCPUs (AMD EPYC).", "r²SCAN+rVV10+SOC single point with band energies (6 atoms, 48 k-points, with a search for the band edges over many further k-points): 10 s on 16 vCPUs (AMD EPYC).", "Together these used 8.2 vCPU-minutes."]}}